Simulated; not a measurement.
{"formula": "Sc10Ge3Sb3", "space_group": "P-62m", "property": "electric field gradients and quadrupole couplings", "method": {"name": "r²SCAN", "program": "dft", "known_error": "In our tests on 74 crystals, 83 quadrupole couplings of various elements lay typically 10% from the measured ones, and within 25% four times in five, though small ones can be far off."}, "notes": ["The gradients are for atoms at rest. Vzz is the tensor's principal value of largest size. A coupling is the size of eQVzz/h, for the isotope's tabulated quadrupole moment Q (Stone, IAEA, INDC(NDS)-0833, 2021). A site's number counts its element's sites in the structure's order.", "Spin–orbit coupling is left out, which can move the gradients at and beside Sb. In our tests it moved some heavy elements' by next to nothing, and Bi's in Bi₂Se₃ by over half."], "caution": "Some of these results are doubtful; see the notes after them.", "structure": {"cell": {"a": 8.188, "c": 5.923}, "sites": [["Sc", "3f", 0.2435, 0, 0], ["Sc", "3g", 0.7585, 0, 0.5], ["Sc", "4h", "1/3", "2/3", 0.2406], ["Ge", "3f", 0.6134, 0, 0], ["Sb", "3g", 0.3937, 0, 0.5]], "relaxed_in": "r²SCAN", "starting_structure": "a calculated one from the Alexandria database"}, "values": {"sites": {"Sc1": {"Vzz_1e21_V_per_m2": -3.04, "asymmetry": 0.75, "isotope": "45Sc", "quadrupole_coupling_size_MHz": 16.2, "highest_NQR_line_MHz": 3.26}, "Sc2": {"Vzz_1e21_V_per_m2": -1.8, "asymmetry": 0.95, "isotope": "45Sc", "quadrupole_coupling_size_MHz": 9.58, "highest_NQR_line_MHz": 1.85}, "Sc3": {"Vzz_1e21_V_per_m2": 0.4, "asymmetry": 0.0, "isotope": "45Sc", "quadrupole_coupling_size_MHz": 2.11, "highest_NQR_line_MHz": 0.452}, "Ge": {"Vzz_1e21_V_per_m2": 7.21, "asymmetry": 0.27, "isotope": "73Ge", "quadrupole_coupling_size_MHz": 34.2, "highest_NQR_line_MHz": 5.66}, "Sb": {"Vzz_1e21_V_per_m2": 10.5, "asymmetry": 0.09, "Vzz_axis": "along c", "isotope": "121Sb", "quadrupole_coupling_size_MHz": 138, "highest_NQR_line_MHz": 41.2}}}, "ground_state": {"method": "r²SCAN", "program": "dft", "energy_above_hull_meV_per_atom": 30, "magnetic_order": "none"}, "notes_on_the_results": {"notes": ["By Löwdin's projections, Sb's p orbital along the axis of Vzz holds 1.29 electrons, and the two across it 1.36 each on average. These counts move charge from anions to cations, so they compare only between sites with like neighbours, and to about 0.03 electron. In our tests an imbalance of under 0.2 electron followed the gradient poorly.", "At Sc1, Sc2, Sc3 and Ge, a coarser mesh of k-points may change the gradient by up to a quarter, or by 0.04 × 10²¹ V/m² where it is small.", "Where the asymmetry is near 1, Vzz's sign and axis say little."]}, "run_times": {"this_property": ["r²SCAN single point with electric field gradients (16 atoms, 704 k-points): 26 s on 16 vCPUs (AMD EPYC).", "r²SCAN single point with electric field gradients (16 atoms, 324 k-points): 50 s on 4 vCPUs (AMD EPYC).", "r²SCAN single point (16 atoms, 324 k-points): 69 s on 4 vCPUs (AMD EPYC).", "Together these used 15 vCPU-minutes."]}}